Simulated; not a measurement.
{"formula": "Ca2RhIn8", "space_group": "P4/mmm", "property": "optical response and colour of a metal", "method": {"name": "r²SCAN", "program": "dft", "known_error": "In our tests on 21 metals, its reflectance near 633 nm missed the measured one by 4 percentage points in the median, but by 19 to 28 in copper, TiN and AuAl₂, and in an earlier test by 38 in VN."}, "notes": ["The spectrum is that of independent particles, without local fields or spin–orbit coupling. The free electrons' damping isn't calculated, but taken as 0.1 eV. The transitions between bands are smeared by 0.1 eV, and their lifetimes, which would smooth peaks and dips, are left out.", "A reflectance is a flat surface's at normal incidence, and the colour is that of its mirror reflection in daylight. They and ε are means over polarisations. The film is free-standing and has that mean ε, and the sunlight is AM1.5G. The sphere is far smaller than the wavelength, and a value for a range is a mean over photon energy.", "The lowest plasmon is taken as the first energy at which ε₁ rises through zero with an ε₂ under 2, or under 5 if that zero is sharp. The strongest peak of energy loss can lie far higher. Over 8 eV ε₁ often grazes zero, so the plasmon can be many eV wide, and another zero could have counted. Its energy hasn't been tested against measurement."], "values": {"unscreened_plasma_energy_of_free_electrons_eV": 4.95, "least_unscreened_plasma_energy_over_polarisations_eV": 4.02, "polarisation_of_plasmon_and_onset": "across c", "lowest_plasmon_eV": 11.7, "interband_onset_eV": null, "reflectance_percent": {"450 nm": 72, "550 nm": 77, "633 nm": 75, "650 nm": 75}, "permittivity_at_633_nm": {"ε1": -21, "ε2": 25}, "interband_ε2": {"0.5 eV": 83, "0.75 eV": 82, "1 eV": 60, "1.25 eV": 45, "1.5 eV": 41, "2 eV": 23, "3 eV": 7.7, "5 eV": 5.1}, "plasmonic_quality_−ε1/ε2_at_633_nm": 0.85, "colour_CIELAB": {"L*": 90, "a*": -3, "b*": 3, "C*": 4}, "sunlight_absorbed_by_an_opaque_piece_percent": 26, "daylight_through_a_10_nm_film_percent": 19, "width_of_hyperbolic_range_eV": 0.0, "absorption_of_a_small_sphere_in_water_um2_per_um3": {"400 to 700 nm": 14, "700 to 1350 nm": 2.8}, "mean_interband_ε2_from_800_to_2500_nm": 61}, "structure": {"cell": {"a": 4.656, "c": 12.226}, "sites": [["Ca", "2g", 0, 0, 0.307], ["Rh", "1a", 0, 0, 0], ["In", "2e", 0, 0.5, 0.5], ["In", "2h", 0.5, 0.5, 0.306], ["In", "4i", 0, 0.5, 0.1214]], "relaxed_in": "r²SCAN", "starting_structure": "a calculated one, made by putting other elements into a structure from the Materials Project or the Crystallography Open Database and relaxing it with the learned potential PET-OMat"}, "ground_state": {"method": "r²SCAN", "program": "dft", "energy_above_hull_meV_per_atom": 19, "magnetic_order": "none"}, "notes_on_the_results": {"notes": ["The free electrons' plasma energy is 4.95 eV (5.4 across c and 4.0 along c). The plasmon is given for light polarised across c, where the crystal conducts best. With the transitions between bands, the lowest plasmon lies at 11.70 eV, where that polarisation's ε₁ rises through zero and ε₂, with the free electrons' part, is 0.36.", "For light polarised across c, the ε₂ of the transitions between bands is already over 1 at 0.3 eV, the lowest energy that is looked at, so no onset is given. A clear window, in which it stays under 1 just above the plasmon, is looked for only where the plasmon lies under 5 eV.", "At 633 nm, depending on the polarisation, it reflects 74% across c and 77% along c, a contrast of 3 points.", "The absorption of a small sphere of it in water has no strong, clear peak between 0.5 and 5 eV, but rises to 103 μm² per μm³ by 5 eV. The sphere's plasmon needs ε₁ near −3.5 and a small ε₂.", "From 0.51 eV to 0.72 eV, ε₁ is negative for one polarisation and positive for another. But to count as hyperbolic it has to be larger in size than ε₂ in both, and no such range is 0.05 eV wide. Within that stretch it comes nearest at 0.61 eV, where ε is −41 + 81i across c and 6.2 + 108i along c."]}, "run_times": {"this_property": ["r²SCAN single point with independent-particle optics (11 atoms, 256 k-points, 128-point k-mesh for the optics, 163 bands, k·p interpolation between the k-points): 2.4 min on 4 vCPUs (AMD EPYC)."]}}